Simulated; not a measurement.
{"formula": "ScTa4B6", "space_group": "Cmmm", "property": "orbital make-up of the electronic states", "method": {"name": "r²SCAN, with Löwdin's projections of the states", "program": "our DFT code", "known_error": "In our tests on 61 crystals, our DFT code and VASP agreed within 0.05 eV on a centre and 1 point on a share nine times in ten, but another choice of orbitals often changes a share by 10 to 60% of itself, and typically moves a centre by 0.1 eV, or by 0.3 for an early metal's d and 0.7 for a metal's p."}, "notes": ["Our DFT code projects the states on free atoms' orbitals, made orthogonal by Löwdin's method, and our own script averages over energy, so counts and shares are approximate.", "A shell's centre is the mean energy of the middle 80% of its filled states, over all its element's atoms, and its marks are the means around their 10% and 90% points. Its count includes its share of the bonds, so a formally empty shell has one too.", "Energies are from the Fermi level, and states are counted down to −17 eV. A shell may have gaps between its marks, so its centre is a mean and needn't be a level. Weight in a distant band can pull a mark far out, and the centre too.", "Densities of states are of both spins, and are converged to about 5%, except beside narrow peaks and in dips. Those at the Fermi level are averaged over about 0.1 eV, so beside a steep edge they take in its tail.", "The rest of the states lies in shells that aren't named, such as most elements' outer s, or in no orbital, as between the atoms. Most metals' empty p shells aren't projected on, so their neighbours' counts and shares take in part of that weight.", "The d shell of Sc is wide enough to take in part of the neighbours' states, so its weight in the filled states and at the Fermi level can be too high.", "These states are calculated without spin–orbit coupling, which would split Ta 5d."], "values": {"filled_shells": {"Sc 3d": {"electrons_per_atom": 2.0, "centre_eV": -2.96, "lower_mark_eV": -8.6, "upper_mark_eV": -0.6}, "Ta 5d": {"electrons_per_atom": 3.9, "centre_eV": -3.1, "lower_mark_eV": -7.3, "upper_mark_eV": -0.8}, "B 2p": {"electrons_per_atom": 2.5, "centre_eV": -4.35, "lower_mark_eV": -8.7, "upper_mark_eV": -1.9}}, "states_at_the_fermi_level_per_eV_per_atom": 0.17, "mean_states_per_eV_per_atom_in_ranges_from_the_fermi_level": {"−1.5 to 0 eV": 0.28, "−0.3 to 0 eV": 0.22, "0 to 0.3 eV": 0.15, "0 to 1.5 eV": 0.2}, "shares_at_the_fermi_level_percent": {"Ta 5d": 69, "B 2p": 15, "Sc 3d": 13, "the rest": 4}, "states_at_the_fermi_level_per_eV_per_atom_of_its_element": {"Sc 3d": 0.24, "Ta 5d": 0.32, "B 2p": 0.045}}, "structure": {"cell": {"a": 3.139, "b": 22.796, "c": 3.327}, "sites": [["Sc", "2a", 0, 0, 0], ["Ta", "4i", 0, 0.3849, 0], ["Ta", "4j", 0, 0.1946, 0.5], ["B", "4i", 0, 0.2731, 0], ["B", "4j", 0, 0.0828, 0.5], ["B", "4j", 0, 0.4598, 0.5]], "relaxed_in": "r²SCAN", "starting_structure": "a calculated one, made by putting other elements into a structure from the Materials Project or the Crystallography Open Database and relaxing it with the learned potential PET-OMat"}, "ground_state": {"method": "r²SCAN", "program": "our DFT code", "energy_above_hull_meV_per_atom": 0, "magnetic_order": "none"}, "notes_on_the_results": {"notes": ["Within 1.5 eV of the Fermi level the density of states, per eV and atom and averaged over about 0.1 eV, is highest (0.34) at +1.45 eV. Within 1.5 eV of the Fermi level it is lowest (0.13) at +0.55 eV."]}, "run_times": {"this_property": ["Our DFT code, r²SCAN single point with density of states (11 atoms, 11×11×11 k-mesh, 8,820-point k-mesh for the density of states): 44 s on 16 vCPUs (AMD EPYC)."]}}